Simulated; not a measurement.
{"formula": "Rh8Pd", "space_group": "I4/mmm", "property": "optical response and colour of a metal", "method": {"name": "r²SCAN", "program": "dft", "known_error": "In our tests on 21 metals, its reflectance near 633 nm missed the measured one by 4 percentage points in the median, but by 19 to 28 in copper, TiN and AuAl₂, and in an earlier test by 38 in VN."}, "notes": ["The spectrum is that of independent particles, without local fields or spin–orbit coupling. The free electrons' damping isn't calculated, but taken as 0.1 eV. The transitions between bands are smeared by 0.1 eV, and their lifetimes, which would smooth peaks and dips, are left out.", "A reflectance is a flat surface's at normal incidence, and the colour is that of its mirror reflection in daylight. They and ε are means over polarisations. The film is free-standing and has that mean ε, and the sunlight is AM1.5G. The sphere is far smaller than the wavelength, and a value for a range is a mean over photon energy. The dip is the lowest clear local minimum from 390 to 750 nm, and its place is only rough.", "The lowest plasmon is taken as the first energy at which ε₁ rises through zero with an ε₂ under 2, or under 5 if that zero is sharp. The strongest peak of energy loss can lie far higher. Over 8 eV ε₁ often grazes zero, so the plasmon can be many eV wide, and another zero could have counted. Its energy hasn't been tested against measurement."], "structure": {"cell": {"a": 8.09, "c": 3.809}, "sites": [["Rh", "8h", 0.3304, 0.3304, 0], ["Rh", "8i", 0.3361, 0, 0], ["Pd", "2a", 0, 0, 0]], "relaxed_in": "r²SCAN", "starting_structure": "a calculated one from the Alexandria database"}, "values": {"unscreened_plasma_energy_of_free_electrons_eV": 7.22, "least_unscreened_plasma_energy_over_polarisations_eV": 7.14, "polarisation_of_plasmon_and_onset": "none, as they are those of the mean ε", "lowest_plasmon_eV": 8.9, "interband_onset_eV": null, "reflectance_percent": {"450 nm": 77, "550 nm": 81, "633 nm": 83, "650 nm": 83}, "permittivity_at_633_nm": {"ε1": -38, "ε2": 30}, "dip_in_reflectance": {"wavelength_nm": 420, "reflectance_percent": 76}, "interband_ε2": {"0.5 eV": 165, "0.75 eV": 92, "1 eV": 68, "1.25 eV": 56, "1.5 eV": 46, "2 eV": 28, "3 eV": 16, "5 eV": 3.9}, "plasmonic_quality_−ε1/ε2_at_633_nm": 1.3, "colour_CIELAB": {"L*": 92, "a*": 0, "b*": 3, "C*": 3}, "sunlight_absorbed_by_an_opaque_piece_percent": 16, "daylight_through_a_10_nm_film_percent": 11, "width_of_hyperbolic_range_eV": 0.0, "absorption_of_a_small_sphere_in_water_um2_per_um3": {"400 to 700 nm": 6.3, "700 to 1350 nm": 1.4}, "mean_interband_ε2_from_800_to_2500_nm": 76}, "ground_state": {"method": "r²SCAN", "program": "dft", "energy_above_hull_meV_per_atom": 35, "magnetic_order": "none"}, "notes_on_the_results": {"notes": ["The free electrons' plasma energy is 7.22 eV (7.1 across c and 7.4 along c). With the transitions between bands, the lowest plasmon lies at 8.90 eV, where the mean ε₁ rises through zero and ε₂, with the free electrons' part, is 1.1.", "The mean ε₂ of the transitions between bands is already over 1 at 0.3 eV, the lowest energy that is looked at, so no onset is given. A clear window, in which it stays under 1 just above the plasmon, is looked for only where the plasmon lies under 5 eV.", "The absorption of a small sphere of it in water has no strong, clear peak between 0.5 and 5 eV, but rises to 86 μm² per μm³ by 5 eV. The sphere's plasmon needs ε₁ near −3.5 and a small ε₂."]}, "run_times": {"this_property": ["r²SCAN single point with independent-particle optics (9 atoms, 648 k-points, 168 bands, k·p interpolation between the k-points): 4.2 min on 4 vCPUs (Intel Xeon)."]}}